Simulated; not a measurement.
{"material": "Ag(001) on N-ended TaN(10−12) (tungsten carbide structure)", "family": "metal films on conducting carbides and nitrides", "design": {"metal": "Ag(001)", "substrate": "theta-TaN(10-12):N"}, "interface": "Ag(001) on N-ended TaN(10−12) (tungsten carbide structure)", "metal_structure": "fcc", "model": "A clean film on a clean face, at 0 K. It is strained to a common cell with at least six of its atoms to a layer, and never to a smaller one or a multiple of that, even where the two lattices match, so it usually meets the face at many different sites. The work of adhesion is the work to part them, or twice the metal's surface energy if that is less. The contact angle follows from it by the Young–Dupré equation.", "method": "r²SCAN+rVV10 with PAW at 450 eV, in the DFT code. The learned potential PET-MAD searched for the face's reconstruction and the film's placing, and DFT relaxed the lowest that it found, with the ceramic's lower half held and the film's outer layers rigid. There is no dipole correction. Each material's crystal and surface energy, and an insulator's band edges, were calculated once beforehand, and aren't among this design's timed runs.", "check_against_measurements": {"summary": "The work of adhesion was compared with published wetting, mostly read at second hand (Samsonov 1980, Xiao 1996, Nicholas 1998, Frage 2002, and others). Nearly all is of liquid drops, whose works were divided by 0.78, the median ratio of the liquids' measured tensions to the calculated surface energies. Only six pairs on these crystals were scored, too few for a verdict. Changes between Ag, Cu, Co and Ni on TiN were 0.89 J/m² off, against 1.68 for predicting none. The one change of substrate was 2.7 J/m² off, against a single doubtful angle for Co on ZrN, so the least change is supported only for a change of metal. On TiN and TiC, Ag, Cu, Co and Sn came out 0.5 to 1.2 J/m² too high. Pairs that reacted in the laboratory or were disputed were left out, though some are allowed here, such as Co on TiC. The angle was not scored, and the height is unchecked. Those six are all on the rock salt structure. Two that were found later, Cu on Mo₂C and Ag on Ti₂SnC, were missed by 0.1 and 0.2 J/m². The second was calculated to wet fully, so its value is just twice silver's surface energy. The other structures are unchecked, as are films of Sb, Bi and compounds.", "properties": {"work of adhesion": {"bar": "missed, with an error in a change of 1.30 J/m² where at most 0.45 was allowed, on 4 independent changes where 8 were needed", "least_change_taken_as_resolved": "1.5 J/m²"}}}, "warnings": ["This face's ending names its highest atoms, or an ionic crystal's highest cation, which needn't make up its whole outer plane."], "work_of_adhesion_J_per_m2": 1.25, "work_to_part_J_per_m2": 1.25, "work_to_part_before_sides_relax_J_per_m2": 1.42, "work_to_part_by_PET_MAD_J_per_m2": 0.94, "given_back_as_sides_relax_J_per_m2": {"film": 0.06, "ceramic": 0.11}, "contact_angle_degrees": 92, "metal_surface_energy_J_per_m2": 1.29, "ceramic_surface_energy_mean_of_both_faces_J_per_m2": 3.75, "first_layer_above_highest_ceramic_atom_angstrom": 1.87, "first_layer_to_nearest_ceramic_atom": {"Ag–N": {"least_angstrom": 2.18, "mean_angstrom": 2.62, "film_atoms": 10, "film_atoms_near_the_least": 5, "near_means_within_angstrom": 0.35}, "Ag–Ta": {"least_angstrom": 2.86, "mean_angstrom": 3.22, "film_atoms": 10, "film_atoms_near_the_least": 6, "near_means_within_angstrom": 0.35}}, "in_the_top_angstrom_of_a_cell_of_the_bare_face": "1 N and 1 Ta", "area_angstrom2": 85.5, "film_principal_strains": [0.0167, 0.0124], "angle_as_laid_between_film_shortest_in_plane_bond_and_face_shortest_repeat_degrees": 36.8, "k_mesh": [4, 2, 1], "crystals": ["TaN is indexed in P-6m2, with a = 2.930 Å, c = 2.880 Å, as DFT relaxed it. It started from the Crystallography Open Database's entry 1538016, which PET-MAD relaxed first."], "structure_relaxed_by_PET_MAD": {"cell_angstrom": [[6.529, 0.0, 0.0], [-0.044, 13.091, 0.0], [0.0, 0.0, 27.106]], "elements": ["N", "N", "N", "N", "N", "Ta", "Ta", "Ta", "Ta", "Ta", "N", "N", "N", "N", "N", "Ta", "Ta", "Ta", "Ta", "Ta", "N", "N", "N", "N", "N", "Ta", "Ta", "Ta", "Ta", "Ta", "N", "N", "N", "N", "N", "Ta", "Ta", "Ta", "Ta", "Ta", "N", "N", "N", "N", "N", "Ta", "Ta", "Ta", "Ta", "Ta", "N", "N", "N", "N", "N", "Ta", "Ta", "Ta", "Ta", "Ta", "N", "N", "N", "N", "N", "Ta", "Ta", "Ta", "Ta", "Ta", "Ag", "Ag", "Ag", "Ag", "Ag", "Ag", "Ag", "Ag", "Ag", "Ag", "Ag", "Ag", "Ag", "Ag", "Ag", "Ag", "Ag", "Ag", "Ag", "Ag", "Ag", "Ag", "Ag", "Ag", "Ag", "Ag", "Ag", "Ag", "Ag", "Ag", "Ag", "Ag", "Ag", "Ag", "Ag", "Ag", "Ag", "Ag", "Ag", "Ag"], "positions_angstrom": [[2.925, 6.39, 13.531], [4.206, 3.744, 13.606], [5.578, 1.169, 13.59], [1.592, 8.993, 13.6], [0.288, 11.632, 13.542], [6.417, 9.779, 12.924], [1.191, 7.148, 12.88], [2.502, 4.54, 12.896], [5.091, 12.413, 12.912], [3.818, 1.908, 12.922], [5.876, 6.223, 12.356], [0.655, 3.615, 12.346], [1.967, 0.993, 12.354], [4.561, 8.847, 12.361], [3.247, 11.464, 12.355], [3.96, 6.906, 11.754], [5.268, 4.286, 11.761], [0.056, 1.676, 11.757], [2.649, 9.523, 11.759], [1.33, 12.144, 11.752], [0.644, 8.515, 11.202], [1.95, 5.898, 11.183], [3.269, 3.284, 11.205], [5.853, 11.133, 11.192], [4.584, 0.665, 11.21], [5.242, 9.19, 10.38], [0.023, 6.568, 10.37], [1.336, 3.951, 10.373], [3.925, 11.806, 10.378], [2.653, 1.334, 10.377], [4.601, 5.586, 10.004], [5.911, 2.97, 10.004], [0.701, 0.352, 10.003], [3.287, 8.209, 10.006], [1.973, 10.824, 10.005], [1.359, 8.878, 9.161], [2.674, 6.26, 9.161], [3.988, 3.642, 9.161], [0.044, 11.497, 9.161], [5.303, 1.024, 9.161], [5.947, 7.904, 8.696], [0.733, 5.286, 8.696], [2.048, 2.667, 8.696], [4.633, 10.522, 8.696], [3.362, 0.049, 8.696], [3.998, 8.564, 7.897], [5.313, 5.946, 7.897], [0.098, 3.328, 7.897], [2.684, 11.183, 7.897], [1.413, 0.71, 7.897], [2.054, 7.588, 7.48], [3.369, 4.969, 7.48], [4.684, 2.351, 7.48], [0.74, 10.206, 7.48], [5.954, 12.824, 7.48], [0.094, 8.243, 6.587], [1.409, 5.625, 6.587], [2.724, 3.007, 6.587], [5.309, 10.862, 6.587], [4.038, 0.388, 6.587], [4.655, 7.255, 6.297], [5.97, 4.637, 6.297], [0.755, 2.019, 6.297], [3.34, 9.873, 6.297], [2.026, 12.492, 6.297], [2.692, 7.907, 5.5], [4.007, 5.289, 5.5], [5.322, 2.67, 5.5], [1.378, 10.525, 5.5], [0.107, 0.052, 5.5], [11.486, 9.076, 15.453], [8.973, 10.446, 15.341], [6.218, 11.643, 15.645], [10.171, 13.061, 15.45], [7.6, 14.29, 15.279], [11.62, 15.708, 15.505], [8.907, 16.79, 15.604], [6.508, 18.32, 15.237], [10.275, 19.538, 15.517], [7.541, 7.874, 15.636], [5.653, 7.087, 17.501], [9.591, 8.44, 17.517], [6.971, 9.768, 17.586], [10.812, 11.057, 17.505], [8.254, 12.372, 17.473], [5.669, 13.692, 17.504], [9.569, 14.927, 17.541], [6.948, 16.28, 17.504], [10.914, 17.594, 17.51], [8.247, 18.897, 17.49], [11.543, 9.084, 19.568], [8.926, 10.394, 19.568], [6.31, 11.703, 19.568], [10.224, 13.012, 19.568], [7.607, 14.321, 19.568], [11.52, 15.63, 19.568], [8.904, 16.939, 19.568], [6.288, 18.248, 19.568], [10.201, 19.558, 19.568], [7.63, 7.775, 19.568], [5.673, 7.121, 21.606], [9.586, 8.43, 21.606], [6.97, 9.739, 21.606], [10.883, 11.048, 21.606], [8.267, 12.357, 21.606], [5.651, 13.666, 21.606], [9.564, 14.976, 21.606], [6.948, 16.285, 21.606], [10.861, 17.594, 21.606], [8.245, 18.903, 21.606]]}, "structure_relaxed_by_DFT": {"cell_angstrom": [[6.529, 0.0, 0.0], [-0.044, 13.091, 0.0], [0.0, 0.0, 27.106]], "elements": ["N", "N", "N", "N", "N", "Ta", "Ta", "Ta", "Ta", "Ta", "N", "N", "N", "N", "N", "Ta", "Ta", "Ta", "Ta", "Ta", "N", "N", "N", "N", "N", "Ta", "Ta", "Ta", "Ta", "Ta", "N", "N", "N", "N", "N", "Ta", "Ta", "Ta", "Ta", "Ta", "N", "N", "N", "N", "N", "Ta", "Ta", "Ta", "Ta", "Ta", "N", "N", "N", "N", "N", "Ta", "Ta", "Ta", "Ta", "Ta", "N", "N", "N", "N", "N", "Ta", "Ta", "Ta", "Ta", "Ta", "Ag", "Ag", "Ag", "Ag", "Ag", "Ag", "Ag", "Ag", "Ag", "Ag", "Ag", "Ag", "Ag", "Ag", "Ag", "Ag", "Ag", "Ag", "Ag", "Ag", "Ag", "Ag", "Ag", "Ag", "Ag", "Ag", "Ag", "Ag", "Ag", "Ag", "Ag", "Ag", "Ag", "Ag", "Ag", "Ag", "Ag", "Ag", "Ag", "Ag"], "positions_angstrom": [[2.877, 6.36, 13.571], [4.138, 3.714, 13.637], [5.508, 1.128, 13.61], [1.559, 8.976, 13.624], [0.253, 11.6, 13.561], [6.442, 9.783, 12.908], [1.227, 7.169, 12.874], [2.531, 4.552, 12.878], [5.123, 12.42, 12.895], [3.838, 1.917, 12.912], [5.893, 6.233, 12.367], [0.672, 3.617, 12.359], [1.98, 0.997, 12.365], [4.58, 8.852, 12.368], [3.264, 11.474, 12.365], [3.98, 6.915, 11.734], [5.29, 4.296, 11.739], [0.075, 1.684, 11.736], [2.674, 9.533, 11.738], [1.35, 12.154, 11.731], [0.653, 8.521, 11.183], [1.961, 5.904, 11.166], [3.275, 3.288, 11.179], [5.864, 11.138, 11.173], [4.592, 0.671, 11.183], [5.252, 9.194, 10.376], [0.033, 6.572, 10.372], [1.344, 3.955, 10.37], [3.934, 11.81, 10.376], [2.662, 1.339, 10.375], [4.614, 5.594, 10.006], [5.925, 2.978, 10.006], [0.714, 0.359, 10.006], [3.302, 8.215, 10.006], [1.987, 10.832, 10.006], [1.359, 8.878, 9.161], [2.674, 6.26, 9.161], [3.988, 3.642, 9.161], [0.044, 11.497, 9.161], [5.303, 1.024, 9.161], [5.947, 7.904, 8.696], [0.733, 5.286, 8.696], [2.048, 2.667, 8.696], [4.633, 10.522, 8.696], [3.362, 0.049, 8.696], [3.998, 8.564, 7.897], [5.313, 5.946, 7.897], [0.098, 3.328, 7.897], [2.684, 11.183, 7.897], [1.413, 0.71, 7.897], [2.054, 7.588, 7.48], [3.369, 4.969, 7.48], [4.684, 2.351, 7.48], [0.74, 10.206, 7.48], [5.954, 12.824, 7.48], [0.094, 8.243, 6.587], [1.409, 5.625, 6.587], [2.724, 3.007, 6.587], [5.309, 10.862, 6.587], [4.038, 0.388, 6.587], [4.655, 7.255, 6.297], [5.97, 4.637, 6.297], [0.755, 2.019, 6.297], [3.34, 9.873, 6.297], [2.026, 12.492, 6.297], [2.692, 7.907, 5.5], [4.007, 5.289, 5.5], [5.322, 2.67, 5.5], [1.378, 10.525, 5.5], [0.107, 0.052, 5.5], [11.509, 9.069, 15.463], [8.996, 10.418, 15.417], [6.254, 11.64, 15.672], [10.191, 13.044, 15.472], [7.645, 14.3, 15.38], [11.649, 15.719, 15.534], [8.892, 16.834, 15.618], [6.448, 18.318, 15.341], [10.267, 19.563, 15.562], [7.546, 7.852, 15.653], [5.658, 7.099, 17.51], [9.598, 8.45, 17.516], [6.978, 9.757, 17.575], [10.836, 11.053, 17.508], [8.277, 12.367, 17.478], [5.676, 13.692, 17.501], [9.588, 14.942, 17.518], [6.959, 16.286, 17.511], [10.908, 17.597, 17.508], [8.256, 18.904, 17.505], [11.55, 9.087, 19.513], [8.934, 10.396, 19.513], [6.317, 11.705, 19.513], [10.23, 13.014, 19.513], [7.614, 14.324, 19.513], [11.528, 15.633, 19.513], [8.911, 16.942, 19.513], [6.295, 18.251, 19.513], [10.208, 19.56, 19.513], [7.637, 7.778, 19.513], [5.68, 7.123, 21.551], [9.593, 8.432, 21.551], [6.977, 9.742, 21.551], [10.89, 11.051, 21.551], [8.274, 12.36, 21.551], [5.658, 13.669, 21.551], [9.571, 14.978, 21.551], [6.955, 16.287, 21.551], [10.868, 17.596, 21.551], [8.252, 18.906, 21.551]]}, "run_times": ["search of a film's placings with PET-MAD (110 atoms): 74 s on 16 vCPUs (AMD EPYC).", "r²SCAN+rVV10 relaxation of a slab, 5 runs (40 to 110 atoms): 37 to 304 s each on 16 vCPUs (AMD EPYC)."]}